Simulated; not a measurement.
{"material": "monolayer arsenene on PdTe₂", "family": "contacts to monolayer semiconductors", "design": {"channel": "arsenene", "contact": "PdTe2", "face": null}, "system": "monolayer arsenene on PdTe₂", "channel": "arsenene", "contact": "PdTe₂", "contact_structure": "1T", "contact_face": "(0001)", "method": "One unstrained sheet on a slab of the contact, relaxed in r²SCAN+rVV10 by our DFT code, with 0.1 eV of Gaussian smearing, from a structure that the learned potential PET-MAD had chosen and relaxed. The free sheet's HSE06 band edges, with spin–orbit shifts from r²SCAN in VASP, are placed by the electrostatic potential at the sheet's innermost atoms. The values are the cells' weighted mean.", "check_against_measurements": {"summary": "Against published spectra of 18 monolayers on clean conductors (such as those of Bruix et al.), hole barriers were 0.20 eV off (root mean square, and 0.64 at worst), and the change from one channel to another 0.13 eV off, while three monolayer transistors' electron barriers (Xing et al. and Liu et al.) were 0.16 to 0.63 eV under the calculated ones. The change from one contact to another is much less sure: in those spectra it was 0.23 eV off, no better than predicting no change (0.20), and in devices, mostly of thicker flakes that were calculated as one sheet, it was 0.34 eV off against 0.42, a gain that rests on one laboratory's series, with only 5 of 14 large calculated changes measured at half their size or more. One more measured contact gave no result, as its relaxation didn't settle. A later comparison, with one spectrum each of MoSSe, WSSe, PtTe₂, phosphorene, arsenene and PbI₂ (such as that of Sakano et al.), was worse: their hole barriers were 0.38 eV off (0.73 for phosphorene), and a change of channel 0.41 eV, against 0.73 for predicting none. Beyond those, only the dichalcogenides of Mo and W, PtSe₂, InSe and GaSe were compared. The other properties, the metallic compounds and most of the other contacts weren't.", "properties": {"electron barrier": {"bar": "missed, with an error of 0.23 eV in a change of contact in spectra, against 0.20 for predicting no change, though it met the bar in devices and, over all the spectra, for a change of channel", "least_change_taken_as_resolved": "0.45 eV"}, "hole barrier": {"bar": "missed, with an error of 0.23 eV in a change of contact in spectra, against 0.20 for predicting no change, though it met the bar in devices and, over all the spectra, for a change of channel", "least_change_taken_as_resolved": "0.45 eV"}}, "failed": {"a barrier's change between two contacts, against spectra": "an error in a change of 0.23 eV, against a bar of 0.40 and 0.20 for predicting no change, though it beat that against devices"}}, "limits": "This is an ideal, clean and static contact to an undoped sheet, unlike a metal that is evaporated straight onto one. The free sheet's edges are moved rigidly, which leaves out the contact's screening of the gap and the mixing of their states. Barriers read from transistors can be far lower. Only pure Fe, Co and Ni have spin, and no charge density wave is looked for, though a contact's free top layer can relax into one. The sheet can shift one thin slab's work function by up to about 0.3 eV.", "definitions": "The electron barrier is the sheet's conduction edge less the Fermi level, and the hole barrier the Fermi level less its valence edge. The spacing is between the two facing planes of atoms. The work of separation parts the two without letting either relax.", "free_sheet": {"structure": "buckled honeycomb", "lattice_A": [3.559, 3.559], "ionisation_energy_eV": 5.683, "electron_affinity_eV": 3.578}, "values": {"electron_barrier_eV": 0.98, "hole_barrier_eV": 1.125, "work_function_of_slab_underside_eV": 4.812, "vacuum_level_change_on_adding_sheet_eV": -0.233, "rigid_work_of_separation_J_per_m2": 0.251, "spacing_between_outer_planes_A": 3.423}, "cells": [{"contact_thickness": "2 layers", "contact_strains": [-0.0035, -0.0035], "area_A2": 98.75, "weight": 1, "values": {"electron_barrier_eV": 0.98, "hole_barrier_eV": 1.125, "work_function_of_slab_underside_eV": 4.812, "vacuum_level_change_on_adding_sheet_eV": -0.233, "rigid_work_of_separation_J_per_m2": 0.251, "spacing_between_outer_planes_A": 3.423}, "largest_force_eV_per_A": 0.035, "structure_from_learned_potential": {"cell_A": [[10.678, 0.0, 0.0], [-5.339, 9.248, 0.0], [0.0, 0.0, 26.953]], "symbols": ["As", "As", "As", "As", "As", "As", "As", "As", "As", "As", "As", "As", "As", "As", "As", "As", "As", "As", "Te", "Te", "Te", "Te", "Te", "Te", "Te", "Pd", "Pd", "Pd", "Pd", "Pd", "Pd", "Pd", "Te", "Te", "Te", "Te", "Te", "Te", "Te", "Te", "Te", "Te", "Te", "Te", "Te", "Te", "Pd", "Pd", "Pd", "Pd", "Pd", "Pd", "Pd", "Te", "Te", "Te", "Te", "Te", "Te", "Te"], "positions_A": [[5.647, 8.607, 18.586], [7.472, 9.694, 19.844], [3.894, 11.707, 18.465], [5.662, 12.79, 19.802], [2.037, 14.802, 18.468], [3.841, 15.845, 19.804], [9.207, 8.645, 18.415], [10.96, 9.712, 19.81], [7.412, 11.726, 18.414], [9.181, 12.743, 19.818], [5.638, 14.854, 18.427], [7.36, 15.877, 19.898], [12.813, 8.694, 18.532], [14.57, 9.712, 19.945], [10.974, 11.756, 18.41], [12.761, 12.733, 19.814], [9.162, 14.862, 18.548], [10.984, 15.794, 19.953], [0.005, 0.036, 15.098], [3.825, 1.331, 15.076], [0.776, 3.941, 15.116], [-2.259, 6.638, 15.119], [7.598, 2.646, 15.112], [4.608, 5.254, 15.09], [1.508, 7.914, 15.1], [1.53, 1.769, 13.704], [5.349, 3.082, 13.687], [2.295, 5.717, 13.74], [-0.757, 8.369, 13.704], [-1.522, 4.409, 13.76], [6.114, 7.056, 13.746], [8.387, 0.445, 13.738], [-0.773, 2.211, 12.377], [3.055, 3.531, 12.339], [0.01, 6.156, 12.378], [-3.051, 8.809, 12.35], [6.881, 4.865, 12.372], [3.821, 7.49, 12.386], [6.115, 0.876, 12.336], [0.0, 0.0, 9.744], [3.814, 1.321, 9.744], [0.763, 3.963, 9.744], [-2.288, 6.606, 9.744], [7.627, 2.642, 9.744], [4.576, 5.284, 9.744], [1.526, 7.926, 9.744], [1.526, 1.762, 8.387], [5.339, 3.082, 8.387], [2.288, 5.725, 8.387], [-0.763, 8.367, 8.387], [-1.526, 4.404, 8.387], [6.102, 7.046, 8.387], [8.39, 0.44, 8.387], [-0.763, 2.202, 7.0], [3.051, 3.523, 7.0], [0.0, 6.165, 7.0], [-3.051, 8.807, 7.0], [6.865, 4.844, 7.0], [3.814, 7.486, 7.0], [6.102, 0.881, 7.0]]}, "structure_after_dft": {"cell_A": [[10.678, 0.0, 0.0], [-5.339, 9.248, 0.0], [0.0, 0.0, 26.953]], "symbols": ["As", "As", "As", "As", "As", "As", "As", "As", "As", "As", "As", "As", "As", "As", "As", "As", "As", "As", "Te", "Te", "Te", "Te", "Te", "Te", "Te", "Pd", "Pd", "Pd", "Pd", "Pd", "Pd", "Pd", "Te", "Te", "Te", "Te", "Te", "Te", "Te", "Te", "Te", "Te", "Te", "Te", "Te", "Te", "Pd", "Pd", "Pd", "Pd", "Pd", "Pd", "Pd", "Te", "Te", "Te", "Te", "Te", "Te", "Te"], "positions_A": [[5.628, 8.608, 18.545], [7.463, 9.69, 19.786], [3.891, 11.72, 18.449], [5.663, 12.785, 19.8], [2.037, 14.811, 18.46], [3.84, 15.852, 19.794], [9.198, 8.633, 18.376], [10.954, 9.707, 19.754], [7.405, 11.735, 18.389], [9.191, 12.735, 19.775], [5.648, 14.851, 18.443], [7.372, 15.875, 19.894], [12.815, 8.673, 18.51], [14.57, 9.72, 19.905], [10.981, 11.754, 18.37], [12.758, 12.733, 19.792], [9.17, 14.866, 18.531], [10.982, 15.802, 19.922], [0.003, 0.031, 15.016], [3.823, 1.329, 15.032], [0.774, 3.949, 15.044], [-2.267, 6.632, 15.039], [7.608, 2.644, 15.038], [4.604, 5.262, 15.02], [1.501, 7.921, 15.022], [1.533, 1.77, 13.636], [5.346, 3.079, 13.627], [2.294, 5.719, 13.658], [-0.764, 8.374, 13.63], [-1.521, 4.408, 13.671], [6.112, 7.054, 13.657], [8.384, 0.445, 13.651], [-0.766, 2.208, 12.31], [3.058, 3.524, 12.282], [0.006, 6.162, 12.312], [-3.049, 8.816, 12.282], [6.874, 4.851, 12.307], [3.817, 7.486, 12.306], [6.102, 0.88, 12.273], [0.0, 0.0, 9.835], [3.814, 1.321, 9.835], [0.763, 3.963, 9.835], [-2.288, 6.606, 9.835], [7.627, 2.642, 9.835], [4.576, 5.284, 9.835], [1.526, 7.926, 9.835], [1.526, 1.762, 8.486], [5.339, 3.082, 8.486], [2.288, 5.725, 8.486], [-0.763, 8.367, 8.486], [-1.526, 4.404, 8.486], [6.102, 7.046, 8.486], [8.39, 0.44, 8.486], [-0.763, 2.202, 7.098], [3.051, 3.523, 7.098], [0.0, 6.165, 7.098], [-3.051, 8.807, 7.098], [6.865, 4.844, 7.098], [3.814, 7.486, 7.098], [6.102, 0.881, 7.098]]}}], "run_times": ["starting structure from the learned potential PET-MAD (60 atoms): 30 s on 16 vCPUs (AMD EPYC).", "r²SCAN+rVV10 relaxation in our DFT code (60 atoms): 539 s on 16 vCPUs (Intel Xeon).", "r²SCAN+rVV10 single point in our DFT code (60 atoms): 196 s on 16 vCPUs (AMD EPYC).", "r²SCAN+rVV10 single points on the whole and its two parts in our DFT code (60 atoms): 333 s on 16 vCPUs (Intel Xeon)."]}